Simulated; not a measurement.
{"formula": "Sr2GaGeP", "space_group": "P2_1/m", "property": "orbital make-up of the electronic states", "method": {"name": "r²SCAN+rVV10, with Löwdin's projections of the states", "program": "our DFT code", "known_error": "In our tests on 61 crystals, our DFT code and VASP agreed within 0.05 eV on a centre and 1 point on a share nine times in ten, but another choice of orbitals often changes a share by 10 to 60% of itself, and typically moves a centre by 0.1 eV, or by 0.3 for an early metal's d and 0.7 for a metal's p."}, "notes": ["Our DFT code projects the states on free atoms' orbitals, made orthogonal by Löwdin's method, and our own script averages over energy, so counts and shares are approximate.", "A shell's centre is the mean energy of the middle 80% of its filled states, over all its element's atoms, and its marks are the means around their 10% and 90% points. Its count includes its share of the bonds, so a formally empty shell has one too.", "Energies are from the valence-band top, and states are counted down to −17 eV. A shell may have gaps between its marks, so its centre is a mean and needn't be a level. Weight in a distant band can pull a mark far out, and the centre too.", "The shares of the highest filled and the lowest empty state are means over any states that are degenerate with them. Those within 0.3 eV can differ, since a flatter band nearby can outweigh that state.", "The rest of the states lies in shells that aren't named, such as most elements' outer s, or in no orbital, as between the atoms. Most metals' empty p shells aren't projected on, so their neighbours' counts and shares take in part of that weight.", "The empty d shell of Sr is projected on for the shares, and not for the counts.", "The d shell of Sr is wide enough to take in part of the neighbours' states, so its weight in the filled states can be too high."], "caution": "The crystal's structure or ground state is in some doubt; see the notes after the results.", "values": {"filled_shells": {"Ga 4s": {"electrons_per_atom": 1.1, "centre_eV": -7.14, "lower_mark_eV": -10.4, "upper_mark_eV": -4.2}, "Ga 4p": {"electrons_per_atom": 2.2, "centre_eV": null, "lower_mark_eV": null, "upper_mark_eV": -1.2}, "Ge 4s": {"electrons_per_atom": 1.5, "centre_eV": -7.95, "lower_mark_eV": -9.4, "upper_mark_eV": -3.8}, "Ge 4p": {"electrons_per_atom": 3.5, "centre_eV": -1.76, "lower_mark_eV": -4.7, "upper_mark_eV": -0.8}, "P 3p": {"electrons_per_atom": 4.6, "centre_eV": -2.17, "lower_mark_eV": -4.2, "upper_mark_eV": -0.9}}, "shares_within_0.3_eV_of_the_valence_band_top_percent": {"Ge 4p": 40, "P 3p": 39, "Ga 4p": 11, "Sr 4d": 7, "Ge 4s": 1, "the rest": 2}, "shares_within_0.3_eV_of_the_conduction_band_bottom_percent": {"Sr 4d": 44, "Ga 4p": 35, "P 3p": 9, "Ge 4p": 6, "Ga 4s": 1, "the rest": 5}, "shares_of_the_highest_filled_state_percent": {"Ge 4p": 43, "P 3p": 41, "Ga 4p": 12, "Sr 4d": 2, "the rest": 2}, "shares_of_the_lowest_empty_state_percent": {"Sr 4d": 49, "Ga 4p": 33, "P 3p": 6, "Ge 4p": 3, "Ga 4s": 2, "the rest": 6}}, "structure": {"cell": {"a": 7.449, "b": 4.237, "c": 9.319, "beta": 107.41}, "sites": [["Sr", "2e", 0.1858, 0.25, 0.4024], ["Sr", "2e", 0.2316, 0.25, 0.9653], ["Ga", "2e", 0.5038, 0.25, 0.7346], ["Ge", "2e", 0.6855, 0.25, 0.301], ["P", "2e", 0.8239, 0.25, 0.8232]], "relaxed_in": "r²SCAN+rVV10", "starting_structure": "a calculated one, made by putting other elements into a structure from the Materials Project or the Crystallography Open Database and relaxing it with the learned potential PET-OMat"}, "ground_state": {"method": "r²SCAN+rVV10", "program": "our DFT code", "energy_above_hull_meV_per_atom": 47, "magnetic_order": "none"}, "notes_on_the_results": {"notes": ["Part of Ga 4p lies far down, among the s bands, which pull its lower mark down to −9.1 eV, and can pull its centre too, which comes out at −3.74 eV, so neither is given as a value.", "The remaining notes are on the crystal's structure and ground state.", "In r²SCAN+rVV10, a gap as narrow as this crystal's is often half the real one, or less."]}, "run_times": {"this_property": ["Our DFT code, r²SCAN+rVV10 single point with density of states, 2 runs (10 atoms, 112 k-points, 728-point k-mesh for the density of states): 31 to 32 s each on 16 vCPUs (AMD EPYC).", "Of these, the runs added for the analysis of the shells (methods run: r²SCAN+rVV10) used 8.5 vCPU-minutes.", "Of these, the runs added for the analysis of the band edges (methods run: r²SCAN+rVV10) used 8.3 vCPU-minutes.", "A calculation may also rest on runs that weren't added for it."]}}